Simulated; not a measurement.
{"material": "amorphous Al₀.₇Si₀.₃O₁.₂N₀.₃ on 4H-SiC", "family": "amorphous insulators on GaN and silicon carbide", "design": {"channel": "4H-SiC", "host": "Al", "guest": "Si", "share": 0.3, "nitrogen": 0.2}, "what": "one periodic stack of amorphous Al₀.₇Si₀.₃O₁.₂N₀.₃ and 4H-SiC(0001), with two interfaces", "formula": "Al32C120H24N16O64Si134", "method": "Quenched from the melt with the learned potential PET-MAD, and partly relaxed in r²SCAN with the channel's inner planes held. The barriers use this stack's line-up, HSE06 edges for the channel, and dielectric-dependent PBE0 edges for the vibrating glass. The channel is two mirrored halves, whose backs are capped with hydrogen and face each other across a gap.", "check_against_measurements": {"summary": "Barriers for holes were compared with 18 photoemission values from three groups, mostly of simple oxides on GaN. A change of insulator within one group's values was 0.63 eV off, against 1.03 eV for predicting no change, but among the metal oxides alone it was hardly better than predicting no change. Barriers for electrons failed the same check (1.6 eV off, no better than no change), and oxynitrides, the interface's own dipole and the other properties are unchecked.", "properties": {"barrier for holes": {"bar": "missed, with an error in a change of 0.63 eV, where 0.5 was allowed and predicting no change gives 1.03", "least_change_taken_as_resolved": "0.65 eV"}}, "failed": {"barrier for electrons": "an error in a change of 1.63 eV, against a bar of 0.50 and 1.60 for predicting no change"}}, "known_limit": "Against 12 measured cases on GaN and SiC, ten of this method's conduction edges were within about 0.8 eV, as often high as low. MgO's was about 3 eV too low, and that of an oxide of Al and Ti 1.5 eV too high. So a change in the barrier for electrons between insulators was no better than predicting none.", "caveats": ["By our own rule, a cell is partly crystallised if its cations' strongest Bragg peak is over half a perfect crystal's. Glassy ones have 0.15 to 0.4 of it, and some lie between.", "The hybrid's gaps of these glasses can miss those of real films by about 2 eV either way. Silica's is 9.9 eV against a measured 8.9 (Afanas'ev and Stesmans, 2000), and MgO's barriers on GaN are 2.3 eV for holes and 0.1 for electrons, against a measured 1.2 and 2.8 (Supardan and colleagues, 2019)."], "against_photoemission": "This very pair wasn't compared. In the check's Al₂O₃ on 4H-SiC, the insulator's conduction edge over the channel's valence edge is 0.82 eV below one group's measured value, and the barrier for holes is 0.71 eV above one group's measured value. Nitrogen moves the valence edge, and this design may miss by another amount.", "quench_ps": 13.8, "partly_crystallised": false, "strongest_bragg_peak_of_the_cations": 0.218, "barriers_ev": {"electrons": 0.753, "holes": 2.58}, "r2scan_gap_at_one_k_point_ev": 1.946, "largest_force_left_ev_angstrom": 0.135, "structure_from_learned_potential": {"lattice_angstrom": [[9.228, 5.328, 0.0], [-9.228, 5.328, 0.0], [0.0, 0.0, 44.377]], "sites_fractional": [["Si", 0.0011, 0.5043, 0.6192], ["Si", 0.169, 0.8358, 0.6169], ["Si", 0.0012, 0.0034, 0.6176], ["Si", 0.1667, 0.3355, 0.6188], ["Si", 0.3358, 0.6691, 0.6205], ["Si", 0.3421, 0.1742, 0.6181], ["Si", 0.5074, 0.5052, 0.6196], ["Si", 0.6665, 0.8403, 0.6167], ["Si", 0.4974, 0.9993, 0.619], ["Si", 0.6731, 0.3373, 0.6172], ["Si", 0.8407, 0.672, 0.6166], ["Si", 0.8344, 0.1687, 0.6165], ["C", 0.1692, 0.668, 0.6043], ["C", 0.3342, 0.0036, 0.6039], ["C", 0.1706, 0.1704, 0.6048], ["C", 0.3362, 0.5021, 0.6055], ["C", 0.4978, 0.8334, 0.6031], ["C", 0.5064, 0.3391, 0.6037], ["C", 0.6723, 0.6733, 0.6039], ["C", 0.8355, 0.003, 0.6028], ["C", 0.666, 0.1673, 0.6036], ["C", 0.8375, 0.5041, 0.6028], ["C", 0.0042, 0.8381, 0.6032], ["C", 0.0015, 0.3374, 0.604], ["Si", 0.1674, 0.6664, 0.5614], ["Si", 0.3337, 0.0006, 0.5611], ["Si", 0.1676, 0.1677, 0.5614], ["Si", 0.334, 0.5008, 0.562], ["Si", 0.4988, 0.8327, 0.5611], ["Si", 0.5011, 0.3345, 0.5611], ["Si", 0.6673, 0.6676, 0.5611], ["Si", 0.8333, 0.0002, 0.5606], ["Si", 0.666, 0.1664, 0.5611], ["Si", 0.8342, 0.5005, 0.5606], ["Si", 0.0005, 0.834, 0.5606], ["Si", 0.0004, 0.3346, 0.5612], ["C", 0.1667, 0.5, 0.5467], ["C", 0.3333, 0.8333, 0.5467], ["C", 0.1667, 1.0, 0.5467], ["C", 0.3333, 0.3333, 0.5467], ["C", 0.5, 0.6667, 0.5467], ["C", 0.5, 0.1667, 0.5467], ["C", 0.6667, 0.5, 0.5467], ["C", 0.8333, 0.8333, 0.5467], ["C", 0.6667, 1.0, 0.5467], ["C", 0.8333, 0.3333, 0.5467], ["C", 0.0, 0.6667, 0.5467], ["C", 0.0, 0.1667, 0.5467], ["Si", 0.1667, 0.5, 0.5041], ["Si", 0.3333, 0.8333, 0.5041], ["Si", 0.1667, 1.0, 0.5041], ["Si", 0.3333, 0.3333, 0.5041], ["Si", 0.5, 0.6667, 0.5041], ["Si", 0.5, 0.1667, 0.5041], ["Si", 0.6667, 0.5, 0.5041], ["Si", 0.8333, 0.8333, 0.5041], ["Si", 0.6667, 1.0, 0.5041], ["Si", 0.8333, 0.3333, 0.5041], ["Si", 0.0, 0.6667, 0.5041], ["Si", 0.0, 0.1667, 0.5041], ["C", 0.1667, 0.6667, 0.4898], ["C", 0.3333, 0.0, 0.4898], ["C", 0.1667, 0.1667, 0.4898], ["C", 0.3333, 0.5, 0.4898], ["C", 0.5, 0.8333, 0.4898], ["C", 0.5, 0.3333, 0.4898], ["C", 0.6667, 0.6667, 0.4898], ["C", 0.8333, 0.0, 0.4898], ["C", 0.6667, 0.1667, 0.4898], ["C", 0.8333, 0.5, 0.4898], ["C", 0.0, 0.8333, 0.4898], ["C", 0.0, 0.3333, 0.4898], ["Si", 0.1667, 0.6667, 0.4473], ["Si", 0.3333, 0.0, 0.4473], ["Si", 0.1667, 0.1667, 0.4473], ["Si", 0.3333, 0.5, 0.4473], ["Si", 0.5, 0.8333, 0.4473], ["Si", 0.5, 0.3333, 0.4473], ["Si", 0.6667, 0.6667, 0.4473], ["Si", 0.8333, 0.0, 0.4473], ["Si", 0.6667, 0.1667, 0.4473], ["Si", 0.8333, 0.5, 0.4473], ["Si", 0.0, 0.8333, 0.4473], ["Si", 0.0, 0.3333, 0.4473], ["C", 1.0, 0.5, 0.4333], ["C", 0.1667, 0.8333, 0.4333], ["C", 0.0, 0.0, 0.4333], ["C", 0.1667, 0.3333, 0.4333], ["C", 0.3333, 0.6667, 0.4333], ["C", 0.3333, 0.1667, 0.4333], ["C", 0.5, 0.5, 0.4333], ["C", 0.6667, 0.8333, 0.4333], ["C", 0.5, 1.0, 0.4333], ["C", 0.6667, 0.3333, 0.4333], ["C", 0.8333, 0.6667, 0.4333], ["C", 0.8333, 0.1667, 0.4333], ["Si", 1.0, 0.5, 0.3906], ["Si", 0.1667, 0.8333, 0.3906], ["Si", 0.0, 0.0, 0.3906], ["Si", 0.1667, 0.3333, 0.3906], ["Si", 0.3333, 0.6667, 0.3906], ["Si", 0.3333, 0.1667, 0.3906], ["Si", 0.5, 0.5, 0.3906], ["Si", 0.6667, 0.8333, 0.3906], ["Si", 0.5, 1.0, 0.3906], ["Si", 0.6667, 0.3333, 0.3906], ["Si", 0.8333, 0.6667, 0.3906], ["Si", 0.8333, 0.1667, 0.3906], ["C", 0.1667, 0.6667, 0.3764], ["C", 0.3333, 0.0, 0.3764], ["C", 0.1667, 0.1667, 0.3764], ["C", 0.3333, 0.5, 0.3764], ["C", 0.5, 0.8333, 0.3764], ["C", 0.5, 0.3333, 0.3764], ["C", 0.6667, 0.6667, 0.3764], ["C", 0.8333, 0.0, 0.3764], ["C", 0.6667, 0.1667, 0.3764], ["C", 0.8333, 0.5, 0.3764], ["C", 0.0, 0.8333, 0.3764], ["C", 0.0, 0.3333, 0.3764], ["H", 0.1667, 0.6667, 0.3523], ["H", 0.3333, 0.0, 0.3523], ["H", 0.1667, 0.1667, 0.3523], ["H", 0.3333, 0.5, 0.3523], ["H", 0.5, 0.8333, 0.3523], ["H", 0.5, 0.3333, 0.3523], ["H", 0.6667, 0.6667, 0.3523], ["H", 0.8333, 0.0, 0.3523], ["H", 0.6667, 0.1667, 0.3523], ["H", 0.8333, 0.5, 0.3523], ["H", 0.0, 0.8333, 0.3523], ["H", 0.0, 0.3333, 0.3523], ["Si", 0.9997, 0.5082, 0.0023], ["Si", 0.164, 0.8387, 0.9982], ["Si", 0.9997, 0.0081, 0.9983], ["Si", 0.1663, 0.3386, 0.0008], ["Si", 0.3329, 0.6667, 0.0012], ["Si", 0.3334, 0.1698, 0.9996], ["Si", 0.5032, 0.4997, 0.9995], ["Si", 0.6644, 0.8359, 0.0014], ["Si", 0.4959, 0.9966, 0.999], ["Si", 0.666, 0.3328, 0.0013], ["Si", 0.8322, 0.6761, 0.9999], ["Si", 0.8317, 0.1706, 0.0003], ["C", 0.1675, 0.6729, 0.0138], ["C", 0.3307, 0.0, 0.0134], ["C", 0.1649, 0.1703, 0.0136], ["C", 0.3349, 0.5012, 0.014], ["C", 0.4975, 0.8329, 0.0151], ["C", 0.5008, 0.3336, 0.015], ["C", 0.6658, 0.669, 0.0147], ["C", 0.8338, 0.0047, 0.014], ["C", 0.6639, 0.1653, 0.014], ["C", 0.8315, 0.5058, 0.0138], ["C", 0.0002, 0.84, 0.0135], ["C", 0.9987, 0.3386, 0.0148], ["Si", 0.1672, 0.6686, 0.0568], ["Si", 0.3327, 0.9996, 0.0562], ["Si", 0.1659, 0.1668, 0.0564], ["Si", 0.334, 0.5, 0.0568], ["Si", 0.4996, 0.8332, 0.0571], ["Si", 0.5, 0.333, 0.0569], ["Si", 0.6665, 0.6667, 0.0569], ["Si", 0.834, 0.001, 0.0566], ["Si", 0.6657, 0.1658, 0.0567], ["Si", 0.8326, 0.5013, 0.0569], ["Si", 0.0004, 0.8352, 0.0564], ["Si", 0.9997, 0.334, 0.0571], ["C", 0.1667, 0.5, 0.0708], ["C", 0.3333, 0.8333, 0.0708], ["C", 0.1667, 1.0, 0.0708], ["C", 0.3333, 0.3333, 0.0708], ["C", 0.5, 0.6667, 0.0708], ["C", 0.5, 0.1667, 0.0708], ["C", 0.6667, 0.5, 0.0708], ["C", 0.8333, 0.8333, 0.0708], ["C", 0.6667, 1.0, 0.0708], ["C", 0.8333, 0.3333, 0.0708], ["C", 0.0, 0.6667, 0.0708], ["C", 0.0, 0.1667, 0.0708], ["Si", 0.1667, 0.5, 0.1135], ["Si", 0.3333, 0.8333, 0.1135], ["Si", 0.1667, 1.0, 0.1135], ["Si", 0.3333, 0.3333, 0.1135], ["Si", 0.5, 0.6667, 0.1135], ["Si", 0.5, 0.1667, 0.1135], ["Si", 0.6667, 0.5, 0.1135], ["Si", 0.8333, 0.8333, 0.1135], ["Si", 0.6667, 1.0, 0.1135], ["Si", 0.8333, 0.3333, 0.1135], ["Si", 0.0, 0.6667, 0.1135], ["Si", 0.0, 0.1667, 0.1135], ["C", 0.1667, 0.6667, 0.1277], ["C", 0.3333, 0.0, 0.1277], ["C", 0.1667, 0.1667, 0.1277], ["C", 0.3333, 0.5, 0.1277], ["C", 0.5, 0.8333, 0.1277], ["C", 0.5, 0.3333, 0.1277], ["C", 0.6667, 0.6667, 0.1277], ["C", 0.8333, 0.0, 0.1277], ["C", 0.6667, 0.1667, 0.1277], ["C", 0.8333, 0.5, 0.1277], ["C", 0.0, 0.8333, 0.1277], ["C", 0.0, 0.3333, 0.1277], ["Si", 0.1667, 0.6667, 0.1702], ["Si", 0.3333, 0.0, 0.1702], ["Si", 0.1667, 0.1667, 0.1702], ["Si", 0.3333, 0.5, 0.1702], ["Si", 0.5, 0.8333, 0.1702], ["Si", 0.5, 0.3333, 0.1702], ["Si", 0.6667, 0.6667, 0.1702], ["Si", 0.8333, 0.0, 0.1702], ["Si", 0.6667, 0.1667, 0.1702], ["Si", 0.8333, 0.5, 0.1702], ["Si", 0.0, 0.8333, 0.1702], ["Si", 0.0, 0.3333, 0.1702], ["C", 1.0, 0.5, 0.1843], ["C", 0.1667, 0.8333, 0.1843], ["C", 0.0, 0.0, 0.1843], ["C", 0.1667, 0.3333, 0.1843], ["C", 0.3333, 0.6667, 0.1843], ["C", 0.3333, 0.1667, 0.1843], ["C", 0.5, 0.5, 0.1843], ["C", 0.6667, 0.8333, 0.1843], ["C", 0.5, 1.0, 0.1843], ["C", 0.6667, 0.3333, 0.1843], ["C", 0.8333, 0.6667, 0.1843], ["C", 0.8333, 0.1667, 0.1843], ["Si", 1.0, 0.5, 0.227], ["Si", 0.1667, 0.8333, 0.227], ["Si", 0.0, 0.0, 0.227], ["Si", 0.1667, 0.3333, 0.227], ["Si", 0.3333, 0.6667, 0.227], ["Si", 0.3333, 0.1667, 0.227], ["Si", 0.5, 0.5, 0.227], ["Si", 0.6667, 0.8333, 0.227], ["Si", 0.5, 1.0, 0.227], ["Si", 0.6667, 0.3333, 0.227], ["Si", 0.8333, 0.6667, 0.227], ["Si", 0.8333, 0.1667, 0.227], ["C", 0.1667, 0.6667, 0.2412], ["C", 0.3333, 0.0, 0.2412], ["C", 0.1667, 0.1667, 0.2412], ["C", 0.3333, 0.5, 0.2412], ["C", 0.5, 0.8333, 0.2412], ["C", 0.5, 0.3333, 0.2412], ["C", 0.6667, 0.6667, 0.2412], ["C", 0.8333, 0.0, 0.2412], ["C", 0.6667, 0.1667, 0.2412], ["C", 0.8333, 0.5, 0.2412], ["C", 0.0, 0.8333, 0.2412], ["C", 0.0, 0.3333, 0.2412], ["H", 0.1667, 0.6667, 0.2653], ["H", 0.3333, 0.0, 0.2653], ["H", 0.1667, 0.1667, 0.2653], ["H", 0.3333, 0.5, 0.2653], ["H", 0.5, 0.8333, 0.2653], ["H", 0.5, 0.3333, 0.2653], ["H", 0.6667, 0.6667, 0.2653], ["H", 0.8333, 0.0, 0.2653], ["H", 0.6667, 0.1667, 0.2653], ["H", 0.8333, 0.5, 0.2653], ["H", 0.0, 0.8333, 0.2653], ["H", 0.0, 0.3333, 0.2653], ["N", 0.5432, 0.3228, 0.9071], ["Al", 0.0121, 0.2088, 0.9388], ["Si", 0.3791, 0.1913, 0.6905], ["O", 0.2047, 0.9229, 0.7551], ["Al", 0.4986, 0.3851, 0.7812], ["O", 0.273, 0.0586, 0.906], ["O", 0.1655, 0.824, 0.6544], ["Si", 0.6708, 0.396, 0.7284], ["O", 0.3655, 0.4066, 0.762], ["N", 0.9988, 0.5098, 0.6589], ["O", 0.1792, 0.4829, 0.8644], ["O", 0.3436, 0.8135, 0.863], ["O", 0.7164, 0.2014, 0.6969], ["Al", 0.9617, 0.8938, 0.8223], ["Al", 0.0149, 0.672, 0.9324], ["Si", 0.7715, 0.3321, 0.8315], ["Al", 0.9094, 0.8984, 0.6853], ["O", 0.9905, 0.6286, 0.7614], ["Al", 0.2418, 0.8205, 0.828], ["Si", 0.8522, 0.3638, 0.6822], ["N", 0.8162, 0.7255, 0.8053], ["Al", 0.4955, 0.819, 0.9471], ["O", 0.5277, 0.442, 0.8193], ["O", 0.3307, 0.662, 0.9636], ["O", 0.2184, 0.1655, 0.7028], ["O", 0.9505, 0.0668, 0.7089], ["O", 0.1552, 0.6475, 0.9172], ["Al", 0.1629, 0.5068, 0.9405], ["O", 0.7232, 0.3357, 0.8657], ["O", 0.4967, 0.6435, 0.7152], ["Al", 0.7309, 0.8304, 0.7892], ["Al", 0.1908, 0.0207, 0.9409], ["Al", 0.4014, 0.4545, 0.7219], ["O", 0.8416, 0.7089, 0.9624], ["O", 0.6527, 0.8536, 0.654], ["O", 0.8429, 0.1923, 0.9632], ["N", 0.4883, 0.9874, 0.657], ["N", 0.8029, 0.8706, 0.7519], ["N", 0.3371, 0.6683, 0.6612], ["Al", 0.8771, 0.1858, 0.8016], ["Al", 0.6934, 0.519, 0.6728], ["Al", 0.1741, 0.9927, 0.7211], ["N", 0.7461, 0.5964, 0.874], ["O", 0.7395, 0.7517, 0.6935], ["O", 0.6736, 0.3308, 0.9638], ["Al", 0.2234, 0.0479, 0.785], ["Si", 0.4435, 0.8462, 0.7771], ["Al", 0.193, 0.2842, 0.7793], ["O", 0.6615, 0.9705, 0.8664], ["O", 0.4612, 0.7954, 0.9074], ["O", 0.6679, 0.4868, 0.7602], ["O", 0.8607, 0.1456, 0.7584], ["Si", 0.2148, 0.373, 0.8876], ["N", 0.0987, 0.1007, 0.7624], ["O", 0.1535, 0.3499, 0.9639], ["O", 0.3298, 0.3604, 0.8675], ["Si", 0.5835, 0.1604, 0.7786], ["Si", 0.9326, 0.041, 0.7466], ["O", 0.1438, 0.8398, 0.9601], ["O", 0.1523, 0.3354, 0.656], ["Al", 0.5217, 0.6774, 0.673], ["O", 0.5164, 0.4851, 0.9636], ["O", 0.892, 0.8871, 0.8616], ["O", 0.1296, 0.6389, 0.8233], ["O", 0.858, 0.6695, 0.6544], ["Si", 0.8558, 0.7614, 0.889], ["O", 0.288, 0.5077, 0.9122], ["Al", 0.6836, 0.603, 0.835], ["Si", 0.8174, 0.8454, 0.9482], ["Al", 0.1639, 0.5028, 0.6793], ["Al", 0.6655, 0.7988, 0.7235], ["O", 0.3435, 0.0282, 0.7024], ["N", 0.6658, 0.8362, 0.9629], ["O", 0.1079, 0.2224, 0.9045], ["N", 0.8088, 0.487, 0.7034], ["O", 0.2349, 0.4171, 0.7077], ["O", 0.0263, 0.8467, 0.7023], ["Al", 0.3219, 0.8478, 0.676], ["Si", 0.4302, 0.1547, 0.8906], ["O", 0.4144, 0.1623, 0.8543], ["Si", 0.7093, 0.4385, 0.8915], ["O", 0.8245, 0.1609, 0.6531], ["O", 0.4484, 0.1922, 0.7805], ["O", 0.9938, 0.0023, 0.654], ["O", 0.1421, 0.9233, 0.8181], ["Al", 0.0151, 0.6868, 0.6798], ["N", 0.6946, 0.1884, 0.8072], ["N", 0.5034, 0.3447, 0.7116], ["O", 0.2622, 0.2165, 0.808], ["O", 0.989, 0.3557, 0.9243], ["O", 0.3679, 0.1947, 0.6546], ["O", 0.0855, 0.342, 0.7975], ["O", 0.6969, 0.3601, 0.6544], ["O", 0.9888, 0.3475, 0.6984], ["Al", 0.6624, 0.0318, 0.6728], ["O", 0.999, 0.7872, 0.9063], ["O", 0.3914, 0.9107, 0.8046], ["O", 0.8368, 0.4906, 0.9187], ["N", 0.5339, 0.5246, 0.6576], ["O", 0.6496, 0.9508, 0.7103], ["O", 0.4897, 0.9675, 0.9631], ["O", 0.9192, 0.3211, 0.8351], ["Al", 0.3797, 0.2896, 0.8391], ["O", 0.6268, 0.7364, 0.8417], ["Al", 0.2745, 0.6507, 0.8893], ["Al", 0.0942, 0.243, 0.6925], ["Al", 0.8444, 0.3572, 0.9438], ["Si", 0.5022, 0.9199, 0.881], ["O", 0.6813, 0.2654, 0.7489], ["Al", 0.7094, 0.1154, 0.7318], ["Si", 0.7437, 0.9035, 0.8476], ["O", 0.5497, 0.0124, 0.7597], ["O", 0.311, 0.7319, 0.7578], ["O", 0.5152, 0.0619, 0.895], ["O", 0.7795, 0.8197, 0.9128], ["O", 0.9995, 0.5226, 0.9645], ["O", 0.1725, 0.7119, 0.7045], ["Al", 0.502, 0.3281, 0.9466], ["Al", 0.0964, 0.4659, 0.828], ["N", 0.9887, 0.0104, 0.9569], ["Al", 0.1572, 0.734, 0.7454], ["Al", 0.8471, 0.5958, 0.7831], ["O", 0.5516, 0.7879, 0.7847], ["N", 0.8459, 0.9981, 0.8162], ["O", 0.7955, 0.4767, 0.8147], ["N", 0.3353, 0.1727, 0.962]]}, "structure_after_r2scan": {"lattice_angstrom": [[9.228, 5.328, 0.0], [-9.228, 5.328, 0.0], [0.0, 0.0, 44.377]], "sites_fractional": [["Si", 0.9998, 0.5009, 0.6187], ["Si", 0.168, 0.8329, 0.6165], ["Si", 0.9997, 0.0, 0.6172], ["Si", 0.165, 0.3319, 0.6185], ["Si", 0.335, 0.6659, 0.6202], ["Si", 0.3401, 0.1706, 0.6177], ["Si", 0.5061, 0.5015, 0.6192], ["Si", 0.6659, 0.8374, 0.6163], ["Si", 0.4966, 0.9966, 0.6188], ["Si", 0.6717, 0.3341, 0.6167], ["Si", 0.8395, 0.6689, 0.6162], ["Si", 0.8333, 0.1661, 0.6161], ["C", 0.1685, 0.6656, 0.6041], ["C", 0.3331, 0.001, 0.6038], ["C", 0.1692, 0.1675, 0.6047], ["C", 0.3349, 0.4989, 0.6053], ["C", 0.4974, 0.8311, 0.6029], ["C", 0.5047, 0.3356, 0.6035], ["C", 0.6713, 0.6706, 0.6038], ["C", 0.8346, 0.0007, 0.6026], ["C", 0.6652, 0.1649, 0.6033], ["C", 0.8361, 0.5014, 0.6026], ["C", 0.0031, 0.8352, 0.6031], ["C", 0.0006, 0.3346, 0.6037], ["Si", 0.1673, 0.6658, 0.5613], ["Si", 0.3335, 0.0001, 0.5611], ["Si", 0.1673, 0.167, 0.5613], ["Si", 0.3338, 0.5001, 0.5619], ["Si", 0.4986, 0.8323, 0.5609], ["Si", 0.5009, 0.334, 0.561], ["Si", 0.6673, 0.6673, 0.561], ["Si", 0.8332, 0.9997, 0.5605], ["Si", 0.6657, 0.1659, 0.5609], ["Si", 0.834, 0.5, 0.5605], ["Si", 0.0004, 0.8335, 0.5606], ["Si", 0.0001, 0.334, 0.5611], ["C", 0.1667, 0.5, 0.5467], ["C", 0.3333, 0.8333, 0.5467], ["C", 0.1667, 1.0, 0.5467], ["C", 0.3333, 0.3333, 0.5467], ["C", 0.5, 0.6667, 0.5467], ["C", 0.5, 0.1667, 0.5467], ["C", 0.6667, 0.5, 0.5467], ["C", 0.8333, 0.8333, 0.5467], ["C", 0.6667, 1.0, 0.5467], ["C", 0.8333, 0.3333, 0.5467], ["C", 0.0, 0.6667, 0.5467], ["C", 0.0, 0.1667, 0.5467], ["Si", 0.1667, 0.5, 0.5041], ["Si", 0.3333, 0.8333, 0.5041], ["Si", 0.1667, 1.0, 0.5041], ["Si", 0.3333, 0.3333, 0.5041], ["Si", 0.5, 0.6667, 0.5041], ["Si", 0.5, 0.1667, 0.5041], ["Si", 0.6667, 0.5, 0.5041], ["Si", 0.8333, 0.8333, 0.5041], ["Si", 0.6667, 1.0, 0.5041], ["Si", 0.8333, 0.3333, 0.5041], ["Si", 0.0, 0.6667, 0.5041], ["Si", 0.0, 0.1667, 0.5041], ["C", 0.1667, 0.6667, 0.4898], ["C", 0.3333, 0.0, 0.4898], ["C", 0.1667, 0.1667, 0.4898], ["C", 0.3333, 0.5, 0.4898], ["C", 0.5, 0.8333, 0.4898], ["C", 0.5, 0.3333, 0.4898], ["C", 0.6667, 0.6667, 0.4898], ["C", 0.8333, 0.0, 0.4898], ["C", 0.6667, 0.1667, 0.4898], ["C", 0.8333, 0.5, 0.4898], ["C", 0.0, 0.8333, 0.4898], ["C", 0.0, 0.3333, 0.4898], ["Si", 0.1667, 0.6667, 0.4473], ["Si", 0.3333, 0.0, 0.4473], ["Si", 0.1667, 0.1667, 0.4473], ["Si", 0.3333, 0.5, 0.4473], ["Si", 0.5, 0.8333, 0.4473], ["Si", 0.5, 0.3333, 0.4473], ["Si", 0.6667, 0.6667, 0.4473], ["Si", 0.8333, 0.0, 0.4473], ["Si", 0.6667, 0.1667, 0.4473], ["Si", 0.8333, 0.5, 0.4473], ["Si", 0.0, 0.8333, 0.4473], ["Si", 0.0, 0.3333, 0.4473], ["C", 1.0, 0.5, 0.4333], ["C", 0.1667, 0.8333, 0.4333], ["C", 0.0, 0.0, 0.4333], ["C", 0.1667, 0.3333, 0.4333], ["C", 0.3333, 0.6667, 0.4333], ["C", 0.3333, 0.1667, 0.4333], ["C", 0.5, 0.5, 0.4333], ["C", 0.6667, 0.8333, 0.4333], ["C", 0.5, 1.0, 0.4333], ["C", 0.6667, 0.3333, 0.4333], ["C", 0.8333, 0.6667, 0.4333], ["C", 0.8333, 0.1667, 0.4333], ["Si", 1.0, 0.5, 0.3906], ["Si", 0.1667, 0.8333, 0.3906], ["Si", 0.0, 0.0, 0.3906], ["Si", 0.1667, 0.3333, 0.3906], ["Si", 0.3333, 0.6667, 0.3906], ["Si", 0.3333, 0.1667, 0.3906], ["Si", 0.5, 0.5, 0.3906], ["Si", 0.6667, 0.8333, 0.3906], ["Si", 0.5, 1.0, 0.3906], ["Si", 0.6667, 0.3333, 0.3906], ["Si", 0.8333, 0.6667, 0.3906], ["Si", 0.8333, 0.1667, 0.3906], ["C", 0.1667, 0.6667, 0.3764], ["C", 0.3333, 0.0, 0.3764], ["C", 0.1667, 0.1667, 0.3764], ["C", 0.3333, 0.5, 0.3764], ["C", 0.5, 0.8333, 0.3764], ["C", 0.5, 0.3333, 0.3764], ["C", 0.6667, 0.6667, 0.3764], ["C", 0.8333, 0.0, 0.3764], ["C", 0.6667, 0.1667, 0.3764], ["C", 0.8333, 0.5, 0.3764], ["C", 0.0, 0.8333, 0.3764], ["C", 0.0, 0.3333, 0.3764], ["H", 0.1667, 0.6667, 0.3523], ["H", 0.3333, 0.0, 0.3523], ["H", 0.1667, 0.1667, 0.3523], ["H", 0.3333, 0.5, 0.3523], ["H", 0.5, 0.8333, 0.3523], ["H", 0.5, 0.3333, 0.3523], ["H", 0.6667, 0.6667, 0.3523], ["H", 0.8333, 0.0, 0.3523], ["H", 0.6667, 0.1667, 0.3523], ["H", 0.8333, 0.5, 0.3523], ["H", 0.0, 0.8333, 0.3523], ["H", 0.0, 0.3333, 0.3523], ["Si", 0.9988, 0.5051, 0.002], ["Si", 0.163, 0.8352, 0.9981], ["Si", 0.9985, 0.0045, 0.9982], ["Si", 0.1653, 0.3357, 0.0008], ["Si", 0.3315, 0.6635, 0.001], ["Si", 0.3325, 0.167, 0.9992], ["Si", 0.5024, 0.4969, 0.999], ["Si", 0.6637, 0.8334, 0.001], ["Si", 0.4949, 0.9939, 0.9986], ["Si", 0.6653, 0.3304, 0.0011], ["Si", 0.8311, 0.6728, 1.0], ["Si", 0.8307, 0.1677, 0.0002], ["C", 0.1665, 0.6701, 0.0135], ["C", 0.3303, 0.9979, 0.0132], ["C", 0.1643, 0.1679, 0.0134], ["C", 0.3342, 0.4988, 0.0138], ["C", 0.4966, 0.8305, 0.0147], ["C", 0.5, 0.3314, 0.0147], ["C", 0.6646, 0.6665, 0.0144], ["C", 0.8329, 0.0022, 0.0138], ["C", 0.6631, 0.1629, 0.0138], ["C", 0.831, 0.5034, 0.0136], ["C", 0.9995, 0.8371, 0.0134], ["C", 0.9979, 0.3363, 0.0146], ["Si", 0.1671, 0.668, 0.0567], ["Si", 0.3326, 0.9991, 0.056], ["Si", 0.1657, 0.1662, 0.0563], ["Si", 0.334, 0.4996, 0.0566], ["Si", 0.4993, 0.8326, 0.0569], ["Si", 0.4998, 0.3326, 0.0568], ["Si", 0.6661, 0.6661, 0.0567], ["Si", 0.8338, 0.0005, 0.0566], ["Si", 0.6653, 0.1652, 0.0566], ["Si", 0.8325, 0.5009, 0.0568], ["Si", 0.0003, 0.8347, 0.0563], ["Si", 0.9995, 0.3336, 0.057], ["C", 0.1667, 0.5, 0.0708], ["C", 0.3333, 0.8333, 0.0708], ["C", 0.1667, 1.0, 0.0708], ["C", 0.3333, 0.3333, 0.0708], ["C", 0.5, 0.6667, 0.0708], ["C", 0.5, 0.1667, 0.0708], ["C", 0.6667, 0.5, 0.0708], ["C", 0.8333, 0.8333, 0.0708], ["C", 0.6667, 1.0, 0.0708], ["C", 0.8333, 0.3333, 0.0708], ["C", 0.0, 0.6667, 0.0708], ["C", 0.0, 0.1667, 0.0708], ["Si", 0.1667, 0.5, 0.1135], ["Si", 0.3333, 0.8333, 0.1135], ["Si", 0.1667, 1.0, 0.1135], ["Si", 0.3333, 0.3333, 0.1135], ["Si", 0.5, 0.6667, 0.1135], ["Si", 0.5, 0.1667, 0.1135], ["Si", 0.6667, 0.5, 0.1135], ["Si", 0.8333, 0.8333, 0.1135], ["Si", 0.6667, 1.0, 0.1135], ["Si", 0.8333, 0.3333, 0.1135], ["Si", 0.0, 0.6667, 0.1135], ["Si", 0.0, 0.1667, 0.1135], ["C", 0.1667, 0.6667, 0.1277], ["C", 0.3333, 0.0, 0.1277], ["C", 0.1667, 0.1667, 0.1277], ["C", 0.3333, 0.5, 0.1277], ["C", 0.5, 0.8333, 0.1277], ["C", 0.5, 0.3333, 0.1277], ["C", 0.6667, 0.6667, 0.1277], ["C", 0.8333, 0.0, 0.1277], ["C", 0.6667, 0.1667, 0.1277], ["C", 0.8333, 0.5, 0.1277], ["C", 0.0, 0.8333, 0.1277], ["C", 0.0, 0.3333, 0.1277], ["Si", 0.1667, 0.6667, 0.1702], ["Si", 0.3333, 0.0, 0.1702], ["Si", 0.1667, 0.1667, 0.1702], ["Si", 0.3333, 0.5, 0.1702], ["Si", 0.5, 0.8333, 0.1702], ["Si", 0.5, 0.3333, 0.1702], ["Si", 0.6667, 0.6667, 0.1702], ["Si", 0.8333, 0.0, 0.1702], ["Si", 0.6667, 0.1667, 0.1702], ["Si", 0.8333, 0.5, 0.1702], ["Si", 0.0, 0.8333, 0.1702], ["Si", 0.0, 0.3333, 0.1702], ["C", 1.0, 0.5, 0.1843], ["C", 0.1667, 0.8333, 0.1843], ["C", 0.0, 0.0, 0.1843], ["C", 0.1667, 0.3333, 0.1843], ["C", 0.3333, 0.6667, 0.1843], ["C", 0.3333, 0.1667, 0.1843], ["C", 0.5, 0.5, 0.1843], ["C", 0.6667, 0.8333, 0.1843], ["C", 0.5, 1.0, 0.1843], ["C", 0.6667, 0.3333, 0.1843], ["C", 0.8333, 0.6667, 0.1843], ["C", 0.8333, 0.1667, 0.1843], ["Si", 1.0, 0.5, 0.227], ["Si", 0.1667, 0.8333, 0.227], ["Si", 0.0, 0.0, 0.227], ["Si", 0.1667, 0.3333, 0.227], ["Si", 0.3333, 0.6667, 0.227], ["Si", 0.3333, 0.1667, 0.227], ["Si", 0.5, 0.5, 0.227], ["Si", 0.6667, 0.8333, 0.227], ["Si", 0.5, 1.0, 0.227], ["Si", 0.6667, 0.3333, 0.227], ["Si", 0.8333, 0.6667, 0.227], ["Si", 0.8333, 0.1667, 0.227], ["C", 0.1667, 0.6667, 0.2412], ["C", 0.3333, 0.0, 0.2412], ["C", 0.1667, 0.1667, 0.2412], ["C", 0.3333, 0.5, 0.2412], ["C", 0.5, 0.8333, 0.2412], ["C", 0.5, 0.3333, 0.2412], ["C", 0.6667, 0.6667, 0.2412], ["C", 0.8333, 0.0, 0.2412], ["C", 0.6667, 0.1667, 0.2412], ["C", 0.8333, 0.5, 0.2412], ["C", 0.0, 0.8333, 0.2412], ["C", 0.0, 0.3333, 0.2412], ["H", 0.1667, 0.6667, 0.2653], ["H", 0.3333, 0.0, 0.2653], ["H", 0.1667, 0.1667, 0.2653], ["H", 0.3333, 0.5, 0.2653], ["H", 0.5, 0.8333, 0.2653], ["H", 0.5, 0.3333, 0.2653], ["H", 0.6667, 0.6667, 0.2653], ["H", 0.8333, 0.0, 0.2653], ["H", 0.6667, 0.1667, 0.2653], ["H", 0.8333, 0.5, 0.2653], ["H", 0.0, 0.8333, 0.2653], ["H", 0.0, 0.3333, 0.2653], ["N", 0.5403, 0.3114, 0.9068], ["Al", 0.0092, 0.2013, 0.939], ["Si", 0.3749, 0.1822, 0.6901], ["O", 0.2019, 0.91, 0.7545], ["Al", 0.4969, 0.3726, 0.781], ["O", 0.2699, 0.0459, 0.9056], ["O", 0.1653, 0.8192, 0.654], ["Si", 0.6669, 0.3846, 0.7279], ["O", 0.3626, 0.3927, 0.7618], ["N", 0.9967, 0.5047, 0.6585], ["O", 0.1744, 0.4699, 0.8645], ["O", 0.3424, 0.8002, 0.8625], ["O", 0.7159, 0.1938, 0.6968], ["Al", 0.9581, 0.8784, 0.8221], ["Al", 0.0164, 0.6653, 0.9323], ["Si", 0.7682, 0.3177, 0.8312], ["Al", 0.9079, 0.8908, 0.6846], ["O", 0.9882, 0.6146, 0.7609], ["Al", 0.2391, 0.8044, 0.8275], ["Si", 0.8502, 0.3567, 0.6816], ["N", 0.8131, 0.7111, 0.8046], ["Al", 0.4935, 0.8137, 0.9472], ["O", 0.5236, 0.4286, 0.8191], ["O", 0.329, 0.6565, 0.9632], ["O", 0.2146, 0.1585, 0.7019], ["O", 0.9484, 0.0597, 0.7084], ["O", 0.1546, 0.6388, 0.9167], ["Al", 0.1618, 0.4992, 0.9405], ["O", 0.7199, 0.324, 0.8653], ["O", 0.4963, 0.6339, 0.7151], ["Al", 0.7288, 0.8167, 0.7886], ["Al", 0.1899, 0.0146, 0.9408], ["Al", 0.3982, 0.4448, 0.7219], ["O", 0.8398, 0.7041, 0.9623], ["O", 0.6525, 0.8493, 0.6536], ["O", 0.842, 0.1874, 0.9629], ["N", 0.4877, 0.9836, 0.6568], ["N", 0.8033, 0.8607, 0.7515], ["N", 0.3373, 0.6647, 0.6609], ["Al", 0.874, 0.1715, 0.8017], ["Al", 0.6928, 0.5142, 0.6725], ["Al", 0.1696, 0.9861, 0.7214], ["N", 0.742, 0.5845, 0.8735], ["O", 0.7376, 0.745, 0.693], ["O", 0.673, 0.3267, 0.9634], ["Al", 0.2207, 0.0329, 0.7847], ["Si", 0.4411, 0.8332, 0.7763], ["Al", 0.1902, 0.2693, 0.7791], ["O", 0.6583, 0.9568, 0.8661], ["O", 0.4597, 0.785, 0.9074], ["O", 0.6653, 0.4745, 0.7599], ["O", 0.859, 0.1351, 0.758], ["Si", 0.2108, 0.3611, 0.8877], ["N", 0.0993, 0.0878, 0.7608], ["O", 0.1514, 0.344, 0.9637], ["O", 0.3229, 0.3465, 0.8669], ["Si", 0.5804, 0.1475, 0.7784], ["Si", 0.9313, 0.0312, 0.7461], ["O", 0.1426, 0.8345, 0.9598], ["O", 0.1497, 0.3314, 0.6557], ["Al", 0.5216, 0.6719, 0.6728], ["O", 0.5153, 0.4803, 0.9631], ["O", 0.8872, 0.8722, 0.8612], ["O", 0.128, 0.623, 0.8228], ["O", 0.8578, 0.6658, 0.6542], ["Si", 0.8515, 0.7487, 0.889], ["O", 0.286, 0.497, 0.912], ["Al", 0.6794, 0.5908, 0.8345], ["Si", 0.8163, 0.8399, 0.9481], ["Al", 0.1622, 0.501, 0.6798], ["Al", 0.6639, 0.79, 0.7234], ["O", 0.3376, 0.019, 0.702], ["N", 0.6652, 0.8328, 0.9624], ["O", 0.1032, 0.2108, 0.9046], ["N", 0.8038, 0.4774, 0.7029], ["O", 0.2339, 0.4119, 0.7074], ["O", 0.0248, 0.8397, 0.7018], ["Al", 0.3219, 0.8424, 0.6756], ["Si", 0.428, 0.1432, 0.8906], ["O", 0.4124, 0.1508, 0.8543], ["Si", 0.7064, 0.427, 0.8912], ["O", 0.822, 0.1591, 0.6528], ["O", 0.4454, 0.1791, 0.78], ["O", 0.9904, 0.9963, 0.6536], ["O", 0.1376, 0.9061, 0.8174], ["Al", 0.0153, 0.6819, 0.679], ["N", 0.6918, 0.1745, 0.8068], ["N", 0.4992, 0.3341, 0.7113], ["O", 0.2578, 0.1999, 0.8078], ["O", 0.988, 0.3485, 0.9237], ["O", 0.3648, 0.1881, 0.6543], ["O", 0.0815, 0.3248, 0.7975], ["O", 0.6959, 0.3553, 0.6539], ["O", 0.9877, 0.3424, 0.6981], ["Al", 0.6615, 0.0249, 0.6724], ["O", 0.9964, 0.7749, 0.9055], ["O", 0.3879, 0.8947, 0.8041], ["O", 0.8347, 0.4812, 0.918], ["N", 0.5337, 0.5198, 0.6572], ["O", 0.6472, 0.9417, 0.71], ["O", 0.4883, 0.9633, 0.9626], ["O", 0.9151, 0.3057, 0.8351], ["Al", 0.375, 0.2758, 0.8389], ["O", 0.6226, 0.7244, 0.8404], ["Al", 0.2732, 0.639, 0.8891], ["Al", 0.0922, 0.2385, 0.6921], ["Al", 0.8435, 0.3507, 0.9435], ["Si", 0.4997, 0.9076, 0.8809], ["O", 0.6766, 0.2526, 0.7484], ["Al", 0.7081, 0.1061, 0.7315], ["Si", 0.7406, 0.8905, 0.8469], ["O", 0.5467, 1.0, 0.7593], ["O", 0.3093, 0.7209, 0.7565], ["O", 0.5133, 0.0503, 0.8946], ["O", 0.7785, 0.8105, 0.9126], ["O", 0.9986, 0.5169, 0.9639], ["O", 0.1696, 0.6996, 0.7036], ["Al", 0.5018, 0.3227, 0.9465], ["Al", 0.0923, 0.4494, 0.8279], ["N", 0.9876, 0.0045, 0.9565], ["Al", 0.1541, 0.7214, 0.7446], ["Al", 0.8454, 0.5815, 0.7828], ["O", 0.5496, 0.7742, 0.7832], ["N", 0.8431, 0.9841, 0.8157], ["O", 0.7928, 0.4614, 0.8141], ["N", 0.3344, 0.168, 0.9614]]}, "definitions": "The barrier for holes is the channel's valence edge less the insulator's, and that for electrons is the insulator's conduction edge less the channel's. By our own rule, the glass's valence edge passes over one filled level for every 20 anions, which in oxides usually puts it 0.2 to 0.7 eV under the highest, and with nitrogen can put it further. Its conduction edge passes over up to as many empty levels that are spread over fewer than ten atoms.", "run_times": ["r²SCAN and HSE06 on the channel's crystal (8 atoms): 8 s on 16 vCPUs (Intel Xeon).", "melt, quench and vibrations of the glass with PET-MAD, 6 runs (125 atoms): 2,406 to 3,298 s each on 4 vCPUs (AMD EPYC).", "r²SCAN relaxation of the glass in the DFT code, 6 runs (125 atoms): 117 to 375 s each on 16 vCPUs (AMD EPYC, Intel Xeon).", "levels of the glass in the DFT code, once with HSE06 and twice with dielectric-dependent PBE0, 6 runs (125 atoms): 243 to 320 s each on 16 vCPUs (AMD EPYC, Intel Xeon).", "melt and quench of the insulator on the channel with PET-MAD, 10 runs (294 atoms): 1,476 to 3,070 s each on 16 vCPUs (AMD EPYC).", "r²SCAN relaxation of the stack in the DFT code, 10 runs (390 atoms): 144 to 233 s each on 16 vCPUs (AMD EPYC, Intel Xeon)."]}